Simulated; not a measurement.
{"formula": "LiZnFeF6", "space_group": "P321", "property": "altermagnetism and spin splitting", "method": {"name": "r²SCAN+U (U = 2.5 eV on Fe)", "program": "dft", "known_error": "Its classing of a given order agreed with a second analysis for all 137 antiferromagnets in our tests, so it is as sure as the calculated order and structure."}, "notes": ["In the calculated order, spins are opposed in all of the Fe–Fe pairs at 4.53 Å and in none at 4.66 Å. The real crystal's pattern can be another.", "The remaining notes are on the crystal's structure and ground state.", "In our tests on five chlorides and bromides, the gap in r²SCAN with a U was up to 1.5 eV too narrow. We have tested no fluoride, whose gap may be several eV too narrow.", "r²SCAN+U can choose the wrong magnetic order, or give one to a crystal that really has none."], "structure": {"cell": {"a": 8.56, "c": 4.53}, "sites": [["Li", "1a", 0, 0, 0], ["Li", "2d", "1/3", "2/3", 0.4958], ["Zn", "3e", 0.6473, 0, 0], ["Fe", "3f", 0.3146, 0, 0.5], ["F", "6g", 0.1076, 0.5377, 0.2636], ["F", "6g", 0.1095, 0.8858, 0.2392], ["F", "6g", 0.2188, 0.7798, 0.7306]], "relaxed_in": "r²SCAN+U (U = 2.5 eV on Fe)", "starting_structure": "a guess, made by putting other elements into another crystal's structure, and relaxing or resizing it with learned potentials"}, "values": {"is_altermagnet": false, "largest_spin_moment_within_a_sphere_μB": 4.09}, "ground_state": {"method": "r²SCAN+U", "program": "dft", "energy_above_hull_meV_per_atom": 0, "magnetic_order": "antiferromagnetic"}, "notes_on_the_results": {"notes": ["It isn't an altermagnet, since a translation takes one spin's atoms to the other's, which makes the two spins' bands the same at every k-point. None of the orders that were searched is one."]}}